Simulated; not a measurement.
{"property": "capture of carriers at a defect's level", "host": "monoclinic ZrO₂", "formula": "ZrO2", "space_group": "P2_1/c", "defect": "an interstitial N", "symbol": "N_i", "level": "(+1/0)", "method": "Every value is calculated by DFT, and not measured, in our plane-wave PAW DFT code. Each is under its method's name: the screened hybrid HSE06; DD-r²SCAN, which is r²SCAN with a share of 1/ε∞ = 0.206 of unscreened exact exchange; the middle-range hybrid HISS; or plain r²SCAN, whose gap is too narrow. The cell has 144 sites, on r²SCAN's lattice, with one mean-value k-point and smooth cutoffs centred on 510 eV (HSE06 and HISS) and 540 eV (DD-r²SCAN and r²SCAN). Each charge's start came from a search of many sites, shapes and spins in r²SCAN and HSE06. HSE06 relaxed those starts. To find two states that a downhill path joins, one charge's structure is then given the other charge and relaxed. Each method relaxed both states at those spins, and followed each along the line through the minima, with closed shells kept unpolarised. Lower electronic states were searched for at both minima's structures, and not at the other points. The points take a looser SCF tolerance than the default, which moved a test's energy by under 0.2 meV. Where the carrier leaves its orbital on the defect, the difference of the two curves is extended as a straight line. Levels have Kumagai and Oba's correction (Phys. Rev. B 89, 195205), and count from that method's own band edges. The ions beyond the cell are added, as a second vibration that a point charge displaces, to the relaxation energies, Huang–Rhys factors, light, barriers and cross-sections. Cross-sections follow Alkauskas, Yan and Van de Walle (Phys. Rev. B 90, 075202), on each method's anharmonic curves. All take HSE06's electron–phonon coupling with the bands within 26 meV of the edge, uncorrected for the cell's charge, and a point charge's Sommerfeld factor at HSE06's harmonic mean mass. That analysis is by our own code. There is no spin–orbit coupling, dispersion term, vibrational entropy or narrowing of the gap by vibrations.", "lab_check": {"result": "This kind missed most of the marks that were set before it was compared with measurements. Only its levels passed. The figures are HSE06's, mostly for Si, Ge and GaN, and no gate oxide or silicon nitride was checked.", "levels": "Passed in HSE06 and DD-r²SCAN, and missed in the other two. 55 of 57 were found, and missed by 0.13 eV on average (10% of the gap), and by up to 0.67. DD-r²SCAN's missed by 0.13, HISS's by 0.18 and r²SCAN's by 0.28. Differences within a host missed by 0.14 eV, which is 90% of their mean size, though those over 0.2 eV had the right sign in 93% of pairs. The only three in oxides (Ga₂O₃ and ZnO) were all about 0.4 eV too shallow (34 to 71% of their depth). HSE06's gaps of GaN and AlN are 8% too narrow, and the other hybrids' 5 to 16% too wide. Oxides' gaps may be further off.", "relaxation_energies": "Missed. 20 were too large by 0.17 eV on average (53% of the measured mean), as an offset and not a factor, and the other hybrids' were larger still. In GaN about 0.07 eV of that comes from how the measured ones are defined. Changes within a host were good to 28%, and those over 0.1 eV had the right sign in 96% of pairs. Ten phonon energies were 37% too low, largely as they leave out the ions beyond the cell.", "light": "Missed. All 16 energies were too low, by 0.45 eV on average (17%; DD-r²SCAN's missed by 12% and HISS's by 11%) and by up to 1.3 in ZnO, though changes over 0.2 eV within a host all had the right sign. Ten widths in GaN were within 11% on average, but their order was unreliable.", "cross_sections": "Missed badly. 30 of 44 got a value. The 16 that release under three times their relaxation energy were off by a median factor of 10, and by up to 10⁵. The other 14 were off by a median factor of about 6,000, and by up to 10¹⁰ or more, nearly all too low, as were all 7 at attractive centres.", "barriers": "Missed. The cross-sections' own had a value for only 11, which missed by 0.02 eV on average, or as much as their size. Of the 16 classical barriers on the curves, 8 were under 0.1 eV, and the rest were 0.12 to 2.3 eV. So a high barrier or a small cross-section here doesn't show that the real capture is slow."}, "known_error": "A random sample, of 69 levels of 25 defects, was repeated in HSE06 in a cell about twice as large, at one k-point. In gaps over 2 eV the levels moved by 0.3% of the gap on average, the relaxation energies by 1.5% of their mean and the barriers by 5% of theirs. In narrower gaps those were 1.3%, 7% and 27%, the last mostly in a few cases. Cross-sections typically moved under twofold, but at worst by over 10⁵ (in Ge). By the later, fuller set of those repeats, about one in nine distances between the minima, and one in seven Huang–Rhys factors, moved by 10% or more. Searching 26 crossings in all coordinates changed their barriers by about 20% of their mean, and lowered 5 by over 0.1 eV. In a small cell, VASP's HSE06 repeated 172 sums of the two relaxation energies to 0.3% of their mean in the wider gaps, and to 0.5% in the narrower. In one more it ended in another electronic state, and was 55% higher. A barrier that rests on an extended curve is rough. Searching 47 defects again, with three times the random moves, found a state that was over 0.1 eV lower at 5 of their 154 stable charges (3%), all in oxides.", "definitions": "Q is the mass-weighted distance along the straight line from the higher charge's minimum (x = 0) to the lower's (x = 1). A charge's relaxation energy is its energy at the other's structure above its own minimum. Its phonon energy is from the cell's curvature along Q about that minimum, and its Huang–Rhys factor counts the phonons in its relaxation. A barrier on the curves is the least classical energy at which the two states meet, with the carrier at its band's edge. Tunnelling or a crossing off the line can make a real activation energy far lower, and a repulsive centre's field adds to it. Marcus's is (released − λ)²/4λ, for the mean relaxation energy λ, where the two are within twofold. A capture is inverted if it releases more than the final charge's relaxation energy. Light's energies are vertical ones, between the level and that band's edge. They're given where they lie in the gap and both charges keep the carrier on the defect, and don't show that it glows. A width is at half height, for a Gaussian. It takes one vibration along the line for all those in the cell, and so is narrower than they would give wherever soft and stiff ones both take part. A cross-section is for direct capture by many phonons alone, into one final structure, and is the coefficient over √(3kT/m), with the density-of-states mass. It leaves out capture through excited or hydrogen-like states, other vibrations, Auger capture and light, so a real one can be far larger. The carrier is taken to be in its band, though many oxides trap holes by themselves. A host's atom between the sites, with an empty site beside it, has sometimes just swung aside by about 1 Å, with its bonds whole. A small v is a vacancy.", "notes_with_values_in_HSE06_unless_they_name_another_method": ["In this host HSE06 traps a hole with no defect, about 0.18 eV from its band's edge. So a defect binds one only by as much as its level is deeper than that.", "Some of these results are doubtful; see the notes after them."], "band_gap_eV": {"HSE06": 5.29, "DD-r²SCAN": 6.01, "HISS": 6.14, "r²SCAN": 4.15}, "level_above_valence_band_eV": {"HSE06": 2.49, "DD-r²SCAN": 2.67, "HISS": 3.0, "r²SCAN": 1.58}, "distance_between_the_minima_u½Å": {"HSE06": 6.6, "DD-r²SCAN": 6.48, "HISS": 6.54, "r²SCAN": 6.48}, "longest_move_of_an_atom_Å": {"HSE06": 1.02, "DD-r²SCAN": 0.97, "HISS": 0.98, "r²SCAN": 0.97}, "part_of_each_relaxation_energy_from_ions_beyond_the_cell_eV": 0.27, "states": [{"charge": 1, "net_spin_μB": 0, "structure_in_HSE06": "One N lies between the sites, with 2 O at 1.43 to 1.47 Å and 3 Zr at 2.30 to 2.70 Å.", "relaxation_energy_eV": {"HSE06": 2.08, "DD-r²SCAN": 2.09, "HISS": 2.36, "r²SCAN": 1.65}, "phonon_energy_meV": {"HSE06": 48, "DD-r²SCAN": 48, "HISS": 52, "r²SCAN": 43}, "Huang_Rhys_factor": {"HSE06": 41.0, "DD-r²SCAN": 42.0, "HISS": 43.0, "r²SCAN": 35.0}}, {"charge": 0, "net_spin_μB": 1, "structure_in_HSE06": "One N lies 0.83 Å from a 3-fold site of O, with 1 O at 1.36 Å and 3 Zr at 2.20 to 2.74 Å.", "relaxation_is_a_rough_one_from_an_extended_curve_in": "HSE06, DD-r²SCAN, HISS and r²SCAN", "relaxation_energy_eV": {"HSE06": 4.58, "DD-r²SCAN": 4.43, "HISS": 5.23, "r²SCAN": 4.16}, "phonon_energy_meV": {"HSE06": 36, "DD-r²SCAN": 36, "HISS": 37, "r²SCAN": 34}, "Huang_Rhys_factor": {"HSE06": 120.0, "DD-r²SCAN": 120.0, "HISS": 140.0, "r²SCAN": 120.0}}], "electron_capture": {"reaction": "N_i(+1) + e⁻ → N_i(0)", "centre": "attractive", "energy_released_eV": {"HSE06": 2.8, "DD-r²SCAN": 3.34, "HISS": 3.14, "r²SCAN": 2.58}, "barrier_rests_on_an_extended_curve_in": "HSE06, DD-r²SCAN, HISS and r²SCAN", "absorbed_light_that_frees_the_carrier_eV": {"HSE06": 4.88, "DD-r²SCAN": 5.43, "HISS": 5.5}, "doubts_on_the_cross_section": "The coupling along the line is very weak, as it is where symmetry forbids it, so other vibrations, or a band just past the edge, may carry the capture. An attractive centre often captures much faster through its hydrogen-like states.", "direct_multiphonon_cross_section_at_300_K_cm²": {"HSE06": 8.1e-22, "DD-r²SCAN": 6.1e-19, "HISS": 1.3e-22, "r²SCAN": 1.2e-20}, "its_range_among_the_hybrids_in_decades": 3.7, "in_HSE06": {"coupling_eV_per_u½Å": 0.0006, "coupling_taken_at": "N_i(0)", "Sommerfeld_factor_at_300_K": 9.7, "coefficient_at_300_K_cm³_per_s": 5.4e-15, "cross_section_cm²": {"150 K": "under 1e-24", "450 K": 2.2e-20}, "its_activation_energy_near_300_K_eV": 0.24}}, "hole_capture": {"reaction": "N_i(0) + h⁺ → N_i(+1)", "centre": "neutral", "energy_released_eV": {"HSE06": 2.49, "DD-r²SCAN": 2.67, "HISS": 3.0, "r²SCAN": 1.58}, "barrier_on_the_curves_eV": {"HSE06": 0.09, "r²SCAN": 0.0}, "emitted_light_eV": {"HSE06": 0.41, "DD-r²SCAN": 0.58, "HISS": 0.64}, "its_width_at_0_K_eV": {"DD-r²SCAN": 0.43, "HISS": 0.45}, "doubts_on_the_cross_section": "In HSE06, DD-r²SCAN and HISS the curves cross close to the minimum at which the coupling was taken, where a coupling that is linear in the move vanishes, so the cross-section may be off tenfold or more, mostly by being too small.", "direct_multiphonon_cross_section_at_300_K_cm²": {"HSE06": 3.7e-18, "DD-r²SCAN": 1.1e-18, "HISS": 7.2e-19}, "its_range_among_the_hybrids_in_decades": 0.7, "in_HSE06": {"coupling_eV_per_u½Å": 0.0057, "coupling_taken_at": "N_i(0)", "Sommerfeld_factor_at_300_K": 1.0, "coefficient_at_300_K_cm³_per_s": 2.4e-11, "cross_section_cm²": {"150 K": 3.1e-18, "450 K": 4.9e-18}, "its_activation_energy_near_300_K_eV": 0.01}}, "agreement_between_methods": {"the_level_lies": {"in the gap's lower half": "HSE06, DD-r²SCAN, HISS and r²SCAN"}, "the_lower_barrier_on_the_curves_is": {"the hole's": "HSE06, HISS and r²SCAN", "neither, within 0.05 eV or both too high": "DD-r²SCAN"}, "the_electron's_capture_is": {"not inverted": "HSE06, DD-r²SCAN, HISS and r²SCAN"}, "the_hole's_capture_is": {"inverted": "HSE06, DD-r²SCAN and HISS", "not inverted": "r²SCAN"}, "range_of_λ_among_the_hybrids_as_percent_of_its_mean": 15}, "atoms_in_HSE06": {"orbital_that_takes_the_carrier": "By Löwdin's projections at x = 0.44 and one k-point, which can make like atoms differ, it has 51% on N1 (mostly p), 20% on O1 (mostly p) and 8% on O2 (mostly p), and 1% on the half of the atoms that is furthest from the defect.", "bonds_and_near_distances_that_change_most_Å_from_+1_to_0": ["O1–N1 1.426 → 2.524", "Zr5–N1 3.692 → 2.736", "Zr2–N1 2.306 → 2.980", "Zr3–N1 2.703 → 2.219", "O1–Zr3 2.328 → 2.172", "Zr2–O1 2.204 → 2.053"], "columns": "atom | place at x = 0, in Å from the defect's middle | move to x = 1, in Å | moments at x = 0 and 1, in μB | Bader charges likewise", "nearest_atoms": ["N1 | 0.00 0.00 0.00 | -0.24 0.08 -0.98 | 0.00 0.60 | -0.16 -0.52", "O1 | -0.16 1.16 0.81 | -0.30 0.31 0.30 | 0.00 0.04 | -0.95 -1.32", "O2 | -0.04 0.46 -1.39 | 0.36 0.47 -0.50 | 0.00 0.21 | -0.97 -0.84", "Zr1 | 1.80 -0.63 -1.28 | -0.01 -0.02 -0.06 | 0.00 0.02 | 2.69 2.68", "Zr2 | -1.59 -0.29 1.65 | 0.03 0.13 0.03 | 0.00 0.00 | 2.70 2.73", "O3 | 0.66 -2.29 -0.72 | 0.05 -0.04 0.04 | 0.00 0.00 | -1.32 -1.32", "O4 | 0.09 -1.41 2.07 | 0.07 0.15 -0.13 | 0.00 0.00 | -1.32 -1.34", "O5 | 2.52 0.92 0.03 | -0.10 -0.05 0.01 | 0.00 0.00 | -1.37 -1.39", "Zr3 | -1.26 2.19 -0.97 | 0.05 -0.12 0.13 | 0.00 0.01 | 2.73 2.68", "Zr4 | 1.47 2.50 1.26 | -0.15 -0.04 0.04 | 0.00 0.00 | 2.72 2.73", "Zr5 | -0.76 -0.23 -3.60 | 0.01 0.03 -0.05 | 0.00 0.02 | 2.73 2.72"]}, "curves_in_HSE06": {"columns": "x | Q in u½Å | the cell's energy in eV above its own minimum, of N_i(+1) | of N_i(0). Brackets mark a point that the curve leaves out, as one charge's electrons are changing their state there or before it, and a dash one that wasn't obtained.", "points": ["-0.38 | -2.49 | 2.598 | (5.303)", "-0.29 | -1.89 | 1.417 | (4.121)", "-0.20 | -1.31 | 0.624 | (3.328)", "-0.13 | -0.84 | 0.235 | (2.937)", "0.00 | 0.00 | 0.000 | (2.697)", "0.11 | 0.73 | 0.119 | (2.800)", "0.22 | 1.47 | 0.376 | (2.857)", "0.33 | 2.20 | 0.651 | 2.355", "0.44 | 2.93 | 0.877 | 1.743", "0.56 | 3.67 | 1.047 | 1.178", "0.67 | 4.40 | 1.187 | 0.694", "0.78 | 5.13 | 1.341 | 0.320", "0.89 | 5.87 | 1.542 | 0.082", "1.00 | 6.60 | 1.811 | 0.000", "1.15 | 7.56 | 2.285 | 0.149", "1.29 | 8.52 | 2.925 | 0.607", "1.44 | 9.49 | (3.798) | 1.400", "1.60 | 10.53 | – | 2.591"]}, "host_crystal": {"primitive_cell_Å": ["5.1534 0.0000 -0.0098", "0.0000 5.2249 0.0000", "-0.8617 0.0000 5.2606"], "supercell_matrix": [[-1, -2, -1], [1, -2, 1], [-2, 1, 1]], "nearest_image_Å": 12.5, "means_over_directions_in_r²SCAN": {"optical_permittivity": 4.86, "static_permittivity": 20.1, "mean_longitudinal_optical_phonon_meV": 87}, "masses_of_one_band_and_valley_in_HSE06": {"electron": {"density_of_states": 3.1, "harmonic_mean": 1.4}, "hole": {"density_of_states": 3.3, "harmonic_mean": 2.6}}}, "notes_on_the_results": {"notes_with_values_in_HSE06_unless_they_name_another_method": ["This N_i(+1) lies 0.10 eV above the lowest that was found at that charge, and so is metastable. The level between the two charges' lowest states is at 2.60 eV from the valence band's edge.", "At the other charge's structure N_i(+1) has a lower electronic state than the one whose values are given: by 0.07 eV in HSE06 (net spin 0 μB), 0.15 eV in DD-r²SCAN (net spin 0 μB), 0.13 eV in HISS (net spin 0 μB) and 0.07 eV in r²SCAN (net spin 0 μB).", "N_i(0) is never the lowest charge (a negative U), by at least 0.04 eV: +1 and -1 are equal at 2.55 eV from the valence band's edge.", "In HSE06 and HISS the carrier changes its orbital on the defect between the minima. The curves keep to one orbital, so barriers beyond that change are less sure.", "In HSE06, DD-r²SCAN, HISS and r²SCAN an atom moves by over 0.6 Å, so one straight vibration describes the change only roughly."]}, "run_times": ["HSE06 relaxation and search for lower electronic states in our DFT code, 4 runs (145 atoms): 25 to 42 s each on one H100.", "HSE06 in our DFT code: both charges' relaxations, the points of both curves, and the searches for lower electronic states (145 atoms): 253 s on one H100.", "HSE06 relaxation of the perfect supercell, and band edges in the primitive cell, in our DFT code (144 atoms): 16 s on one H200.", "HSE06 electron–phonon couplings with the band edges in our DFT code (145 atoms): 85 s on one H100.", "DD-r²SCAN in our DFT code: both charges' relaxations, the points of both curves, and the searches for lower electronic states (145 atoms): 324 s on one H100.", "DD-r²SCAN relaxation of the perfect supercell, and band edges in the primitive cell, in our DFT code (144 atoms): 24 s on one H200.", "HISS in our DFT code: both charges' relaxations, the points of both curves, and the searches for lower electronic states (145 atoms): 342 s on one H100.", "HISS relaxation of the perfect supercell, and band edges in the primitive cell, in our DFT code (144 atoms): 33 s on one H200.", "r²SCAN in our DFT code: both charges' relaxations, the points of both curves, and the searches for lower electronic states (145 atoms): 1,283 s on 32 vCPUs (AMD EPYC 9755).", "r²SCAN relaxation of the perfect supercell, and band edges in the primitive cell, in our DFT code (144 atoms): 12 s on 32 vCPUs (AMD EPYC)."]}